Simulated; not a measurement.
{"film": "Rh", "face": "Rh(111)", "precursor": "Rh(hfac)(CO)2", "co_reactants": ["chd"], "abbreviations": {"chd": "1,3-cyclohexadiene, C6H8", "C6H6": "benzene, C6H6", "Hhfac": "hexafluoroacetylacetone (enol), C5H2O2F6", "hfac": "hexafluoroacetylacetonate, C5HO2F6"}, "about": "A calculated cycle of thermal atomic layer deposition (ALD), in growth on one face of the film itself, so it says nothing of nucleation on another material. Its values are calculated, and use a measurement only where they say so. The precursor and the process may never have been tried, and volatility wasn't calculated. * marks an adsorbed species, (g) a gas and (s) a solid. Formulas show which atoms are joined, and no multiple bonds.", "caveat": "In rev-vdW-DF2's tests of this slab with Cl, CO and an adatom, a finer k-mesh than the energies' moved an energy of adsorption by up to 0.01 eV (0.6%), a wider cell (where the site was the same) by 0.04 eV (2.1%), and more held layers by 0.06 eV (3.0%), where the percentages are of those energies' mean size. The clean slab has no moment in rev-vdW-DF2, but r²SCAN+rVV10 has a magnetic state that is 3 meV an atom lower, which isn't used.", "series": ["Thermal ALD on Rh(111) with chd, in which the metal's precursor changes", "Thermal ALD on Rh(111) from Rh(hfac)(CO)2, in which the co-reactant changes", "Thermal ALD from Rh(hfac)(CO)2 and chd, in which the film or its face changes"], "conditions": "Rh(hfac)(CO)2 at 10 Pa for 2 s, then chd at 100 Pa for 10 s, each followed by 5 s in vacuum.", "method": {"slab": "The slab was cut from the crystal at rev-vdW-DF2's lattice (a = 3.811 Å), and is 6.6 Å thick, with its lowest 50% of atoms held.", "dft": "Plane-wave PAW DFT in our DFT code. Each adsorbed fragment and each step was calculated alone on a slab about 11 to 14 Å wide. Learned potentials proposed poses and paths, and rev-vdW-DF2 gave the structures and the adsorbates' harmonic vibrations. r²SCAN+rVV10, optB88-vdW and RPBE are single points on those. optB88-vdW is close kin to rev-vdW-DF2, so their agreement shows little. RPBE has no dispersion, and can leave a molecule unbound on those structures, which acts as a false barrier to its landing, so its kinetics means little for bulky precursors.", "network": "The steps were listed by rule: the loss of each ligand, the scissions of small fragments, chosen transfers of H and of ligands, and the ways to volatile products. A step outside that list may be faster. A metal complex or silane that any of our cycles doses is taken only in the pose in which it lands, even where a step makes it on the face. Some have a form that is lower by 0.2 to about 2 eV, so such a step can be far too slow. A larger ligand breaks down only by the one or two routes that a rough search with the learned potential PET-MAD found easiest, and takes H in one order. That choice matters: for one Ru precursor, adding other cycles' carbon fragments cut the growth 7 to 600 times, and the precursor's own deposition thousands of times.", "rates": "Harmonic transition-state theory, on the adsorbates' own modes less a saddle's lowest, with those under 50 cm⁻¹ raised to that, and ideal gases with their full entropy. There's no tunnelling, and equivalent paths count once. Diffusion and a molecule's landing in its adsorbed state are assumed to have no barrier. An atom joins or leaves a solid, with no barrier, as a bare adatom. On a flat face a lone one usually lies well above the solid, so the last ligand may leave more easily at a real step or island. A metal atom can also do so with one of the face's O, as at a kink, and in a further run with one halogen. Either can give etching, which may or may not be real. Where DFT's layers of a compound film's own elements, or of Al or Zn, gather into islands, atoms also pass straight between those and the solids, which can speed etching as well as growth, though a step's values are a lone adatom's. Other atoms first have to leave theirs.", "simulation": "Our own mean-field rate equations, with 15 sites a nm² and nothing fitted to measurements, ran from the clean face for up to 100 cycles. Residues can go on building up for thousands, so even a growth that isn't marked as still changing may later fall, or stop. By-products never return, one with a metal, Si or B but no C or H leaves no faster than its vapour pressure in that functional allows (where it isn't also a reactant, and the calculated solids and 100 Pa of O2 can make it up; RPBE's is often many powers of ten above the others', and can give false etching), and the face keeps its structure. In a cycle, residues stay on top and block the face, and a solid that their chemical potentials favour is only noted. The precursor was also run by itself, on the steps that all its cycles on this face share, and once more with its metal's carbides, nitrides, oxides and phosphides free to grow and one atomic layer of the film within reach. Any carbon of its own can also become graphite, with no barrier, in a third such run, and in no other. In those three its own O, and its N except on a nitride, are crowded as its other fragments are. No other solid has a surface of its own, so the model can miss the growth of an oxide that ends a real window. The cycles ended sooner only where they repeated exactly, or were very slow to integrate. Any others are marked as still changing if their deposit varied by over 5% plus 0.005 atoms a nm² in the last 30, unless they swing. A swing's mean can depend on the time steps. Bare foreign adatoms that are under 1e-20 a site name no solid, unless the face also holds islands of them, or bare carbon chains.", "crowding": "A fragment's binding weakens as in DFT's layers of it, or of one with the same two or more atoms other than H, and steeply beyond the densest, which a small cell can make too sharp for a large ligand. Any other, and NH3, is raised by the layer's spreading pressure times its van der Waals footprint, and if it's volatile by at most its binding. Any attraction in DFT's layers is left out, unless single atoms gather into islands. A gas with a calculated vapour pressure counts as volatile above 1e-4 Pa, a sharp switch that can itself start or stop the growth. Only this cycle's own layers lend their curves, so another cycle on this face may crowd the same fragment differently. A molecule that may lie on top of the layer takes almost no room, so one that evaporates slowly can pile up past a layer. A metal complex's saddle is raised as its reactants are, and any other by the mean of its two sides. There are no hydrogen bonds between unlike species, so NH3 and H2O are hindered too much. In 5678 of our rev-vdW-DF2 calculations of a fragment or a saddle in a layer of another, made after this rule was chosen, the mean rise was 0.52 eV, and 0.80 eV by this rule, whose mean error was 0.50 eV (77% of the rises' mean size). 40% of those layers were of O, CO, Cl or F, and 75% on pure metals. A full layer can jam, since a step's products need their whole size in it, which can give a false lack of growth. Growth can be very sensitive to those sizes: making one residue 7% smaller cut one cycle's a hundredfold, and giving fragments that differ only in H their own sizes, in place of one, moved some onsets by over 200 K, in several functionals alike. The model also assumes that H crowds only H, that bare metal atoms crowd only each other, that a co-reactant's own O, N, halogen, Si, B, Al or Zn species crowd only each other (but for O beside a halide or oxide precursor), and that all the rest crowd each other. In DFT's layers those groups do crowd each other. The assumption stands in for a real layer's defects and for reactions on top of it, so the groups' amounts can add up to more than a real face holds. One further run has a single group. Where a layer was calculated in two cells, and its lone fragment binds more strongly in the wider one than in the narrower, that gain is left out, as is any smaller repulsion."}, "checks_against_measurements": ["This model missed our pass mark against published processes (70% of each outcome right, and temperatures within 50 K, better than guessing their median and 75% in order). So did an earlier version, whose cases guided its changes. It ran at its own doses, on flat faces, and is fitted to no case, but wasn't built blind to any. Growth counted, self-limited or not, at any temperature that the paper tried, unless one foreign solid stayed favoured. The figures are rev-vdW-DF2's. Its new cases are too few for a pass. Of 6 processes that grew the metal, it grew it in 3, but all of those are just old cases with one more dose. In 6 that grew an oxide or a nitride, it grew no metal, but nothing else either. For 7 precursors, its temperatures of decomposition were a mean 219 K from the published ones (42% of the absolute temperature; +162 K with its sign), or 120 K (23%; +40 K) if their carbon can become graphite, against 85 K for guessing their median. Many of the published ones are only upper bounds, and one is disputed. On the old cases, which are no test of the changes, it grew the metal in 19 of the 24 that did (RPBE in 4, and rev-vdW-DF2 in 2 if every adsorbate crowds every other), and wrongly in 3 of the 11 that didn't. It was off by 78 K (16%; +58 K) in 18 lowest reported temperatures of growth, against 47 K for guessing, and by 267 K (50%; +255 K) in 8 of decomposition, or 126 K (24%; +37 K) with graphite, against 86 K. Temperatures outside 50 to 650 °C count as those ends, and without graphite 9 of the 15 precursors didn't decompose below 650 °C. Most of the processes that grew the metal burn the ligands of Ru, Rh or Ir, and none confirms the model's growth from a chloride, or of a silicide or an aluminide.", "Against the tabulated enthalpies of 26 whole reactions of 12 precursors (halides, carbonyls and RuO₄), for each molecule of precursor, the mean absolute error was 1.57 eV (47% of the mean size) in rev-vdW-DF2, 1.59 (47%) in r²SCAN+rVV10, 1.94 (57%) in optB88-vdW and 1.76 (52%) in RPBE. Every one was too far uphill in every method, so the methods' spread doesn't show this error. VASP repeated three of them in all but RPBE, and was a further 0.05 to 0.36 eV uphill (2% to 13% of the error). In rev-vdW-DF2, 93 differences between them of over 0.3 eV (5.1 on average) were 15% off, and 95% had the right sign. So rev-vdW-DF2 missed our pass mark (0.5 eV and 15%). For 3 that burn two precursors' ligands, the mean absolute error was 5.53 eV (8.9% of the mean size) in rev-vdW-DF2, 4.46 (7.1%) in r²SCAN+rVV10, 5.67 (9.1%) in optB88-vdW and 4.88 (7.8%) in RPBE. So rev-vdW-DF2 missed our pass mark (the same).", "Against 15 barriers of small molecules on Ru, Rh, Ir and NiAl, derived from measurements (three are those of functionals that match molecular beams, one of them RPBE), the mean absolute error was 0.41 eV (46% of the mean size) in rev-vdW-DF2, 0.50 (55%) in r²SCAN+rVV10, 0.35 (39%) in optB88-vdW and 0.16 (18%) in RPBE. On average rev-vdW-DF2 put the 7 from the gas 0.56 eV (77%) too low, the 5 splittings on the surface 0.29 eV (31%) too low and the 3 recombinations 0.28 eV (22%) too high. In rev-vdW-DF2, 29 differences between them of over 0.2 eV (0.87 on average) were 58% off, and 86% had the right sign. So rev-vdW-DF2 missed our pass mark (0.2 eV and 25%, with differences under 50% off and 85% right in sign). RPBE met it. Trends between faces are barely tested. No measured case had a halogen, a precursor or a large ligand, or was on Mo or a silicide.", "Against 9 binding energies of H, O and small molecules on Ru, Rh and Ir, derived from measurements, the mean absolute error was 0.33 eV (29% of the mean size) in rev-vdW-DF2, 0.49 (43%) in r²SCAN+rVV10, 0.33 (29%) in optB88-vdW and 0.29 (25%) in RPBE. In rev-vdW-DF2, all of them were too strong. RPBE's error is mostly that of NH₃ and two alkanes, which it binds too weakly or not at all. In rev-vdW-DF2, 7 differences between them of over 0.2 eV (0.61 on average) were 25% off, and 100% had the right sign. So rev-vdW-DF2 missed our pass mark (0.2 eV and 25%, with differences under 50% off and 85% right in sign). Trends between faces are barely tested. No measured case had a halogen, a precursor or a large ligand, or was on Mo or a compound."], "this_network": {"fragments": 86, "steps": {"with a saddle": 114, "with an estimated top": 1, "dropped, since a fragment of theirs falls apart by itself": 1}, "layers": 12}, "how_steps_are_given": "Each functional's list is the reaction energy and the barrier (electronic, in eV), and log10 of the rate constant per second at 200, 300 and 400 °C. All are for the bare face, and count from reactants that lie apart, so crowding changes them. A rate is the constant times each reactant's coverage, and a landing's is for one site at its dose's pressure. The bonds and the prefactor are rev-vdW-DF2's, and the prefactor goes with the electronic barrier at 300 °C. The lists of fastest steps rank only scissions, chosen transfers and desorption, and not additions or most other reverse steps, which may be faster.", "cycle": {"simulation": "rev-vdW-DF2's at 150 °C", "outcome": "self-limited growth, with solid C favoured", "its last cycle's balance for each Rh atom, to two figures, without traces but with side reactions, which an endless supply of gas can make huge": "Rh(hfac)(CO)2(g) + 7.3e+07 chd(g) → Rh(s) + 79 cyclo[CH2CH2CH2CH2CHCH](g) + 7.3e+07 C6H6(g) + 2 CF3CHO(g) + 2 CO(g) + 7.3e+07 H2(g) + 1.1 CH4(g)", "route": "One closed route along that cycle's net flows, for one unit of Rh. Others run beside it, so its net reaction needn't be the balance.", "net": {"reaction": "Rh(hfac)(CO)2(g) + 5/2 chd(g) → Rh(s) + 5/2 C6H6(g) + 2 CF3CHO(g) + 2 CO(g) + CH4(g)", "electronic energy, and free energy at 200, 300 and 400 °C with each gas at 1 bar, in eV": {"rev-vdW-DF2": [0.54, -2.69, -3.29, -3.89], "r²SCAN+rVV10": [0.75, -2.48, -3.08, -3.68], "optB88-vdW": [0.47, -2.75, -3.36, -3.96], "RPBE": [-0.12, -3.35, -3.95, -4.55]}, "agreement": "The functionals agree on the sign at 300 °C, where they differ by up to 0.87 eV, or 25% of its mean size.", "by_other_methods": {"about": "Enthalpy at 298 K, partly from measurement. The gases and the solid's free atoms are in each method, in Gaussians, with rev-vdW-DF2's vibrations. The atoms condense by their elements' measured enthalpies of sublimation (CRC Handbook, 2000), and a compound forms from its elements in rev-vdW-DF2. It has no spin–orbit coupling, whose lowering of a heavy atom would put deposition further downhill. No rate or simulation uses it. Against the tabulated enthalpies of 12 reductions of gaseous halides and oxides by H₂, the mean absolute error was 0.46 eV (20% of the mean size) in ωB97M-V, 0.55 (23%) in ωB97M(2) and 0.35 (15%) in CCSD(T). So ωB97M-V missed our pass mark (0.5 eV and 15%). On the 26 reactions by which the slabs' methods were checked, the mean absolute error was 0.72 eV (21% of the mean size) in ωB97M-V, 0.85 (25%) in ωB97M(2) and 0.32 (9.4%) in CCSD(T). On the 3 that burn ligands, the mean absolute error was 1.68 eV (2.7% of the mean size) in ωB97M-V, 1.68 (2.7%) in ωB97M(2) and 0.32 (2.1%) in CCSD(T) (on the 1 that gave a value). No scored case had Rh or Ir.", "enthalpy_at_25_°C_eV": {"CCSD(T)": -0.33, "ωB97M-V": -0.74, "ωB97M(2)": -0.23}}}, "doses": [{"dose": "Rh(hfac)(CO)2", "sum": "Rh(hfac)(CO)2(g) → Rh(s) + CC(CF3)O* + CF3CHO(g) + 2 CO(g)", "steps": [{"step": "Rh(hfac)(CO)2(g) → Rh(hfac)(CO)2*", "rev-vdW-DF2": [-3.38, 0.0, 3.6, 3.6, 3.5], "r²SCAN+rVV10": [-4.25, 0.0, 3.6, 3.6, 3.5], "optB88-vdW": [-3.41, 0.0, 3.6, 3.6, 3.5], "RPBE": [-0.41, 0.0, 1.5, 0.8, 0.3]}, {"step": "Rh(hfac)(CO)2* → Rh(CO)2* + hfac*", "rev-vdW-DF2": [0.13, 0.87, 3.9, 5.5, 6.6], "r²SCAN+rVV10": [0.09, 0.89, 3.7, 5.3, 6.4], "optB88-vdW": [0.23, 0.9, 3.6, 5.2, 6.4], "RPBE": [0.11, 0.88, 3.8, 5.4, 6.5], "bonds_at_the_saddle": "Rh–O 2.37 Å", "log10_prefactor": 13.1}, {"step": "hfac* → CHC(CF3)O* + CF3CO*", "rev-vdW-DF2": [-0.02, 0.72, 6.4, 7.7, 8.6], "r²SCAN+rVV10": [-0.02, 0.78, 5.7, 7.1, 8.1], "optB88-vdW": [0.06, 0.77, 5.8, 7.2, 8.2], "RPBE": [-0.26, 0.6, 7.7, 8.8, 9.5], "bonds_at_the_saddle": "C–C 1.93 Å", "log10_prefactor": 14.0}, {"step": "CHC(CF3)O* → CC(CF3)O* + H*", "rev-vdW-DF2": [-0.05, 0.52, 8.6, 9.4, 10.0], "r²SCAN+rVV10": [-0.11, 0.52, 8.7, 9.5, 10.0], "optB88-vdW": [0.02, 0.59, 7.9, 8.8, 9.5], "RPBE": [-0.01, 0.57, 8.1, 9.0, 9.6], "bonds_at_the_saddle": "C–H 1.61 Å", "log10_prefactor": 14.0}, {"step": "CF3CO* + H* → CF3CHO*", "rev-vdW-DF2": [0.45, 0.7, 4.9, 6.3, 7.2], "r²SCAN+rVV10": [0.49, 0.74, 4.5, 5.9, 6.9], "optB88-vdW": [0.36, 0.69, 5.0, 6.3, 7.3], "RPBE": [0.43, 0.67, 5.2, 6.5, 7.4], "bonds_at_the_saddle": "C–H 1.38 Å", "log10_prefactor": 12.4}, {"step": "CF3CHO* → CF3CHO(g)", "rev-vdW-DF2": [1.24, 1.24, 5.6, 7.7, 9.2], "r²SCAN+rVV10": [1.63, 1.63, 1.5, 4.4, 6.4], "optB88-vdW": [1.29, 1.29, 5.1, 7.4, 8.9], "RPBE": [0.15, 0.15, 13.0, 13.1, 13.1], "log10_prefactor": 18.7}, {"step": "Rh(CO)2* → Rh(CO)* + CO*", "rev-vdW-DF2": [0.16, 0.29, 10.0, 10.6, 11.0], "r²SCAN+rVV10": [0.25, 0.35, 9.4, 10.1, 10.5], "optB88-vdW": [0.13, 0.24, 10.6, 11.0, 11.4], "RPBE": [0.0, 0.12, 11.8, 12.0, 12.2], "bonds_at_the_saddle": "Rh–O 3.14 Å", "log10_prefactor": 13.1}, {"step": "Rh(CO)* → Rh* + CO*", "rev-vdW-DF2": [0.14, 0.35, 9.2, 9.9, 10.3], "r²SCAN+rVV10": [0.17, 0.31, 9.6, 10.2, 10.6], "optB88-vdW": [0.18, 0.34, 9.3, 9.9, 10.4], "RPBE": [0.25, 0.42, 8.5, 9.3, 9.8], "bonds_at_the_saddle": "Rh–C 2.54 Å", "log10_prefactor": 12.9}, {"step": "CO* → CO(g)", "times": "2", "rev-vdW-DF2": [2.1, 2.1, -5.7, -1.9, 0.7], "r²SCAN+rVV10": [2.3, 2.3, -7.8, -3.7, -0.8], "optB88-vdW": [2.0, 2.0, -4.6, -1.0, 1.5], "RPBE": [1.58, 1.58, -0.2, 2.7, 4.6], "log10_prefactor": 16.6}, {"step": "Rh* → Rh(s)", "reaction_energy_eV": {"rev-vdW-DF2": -1.55, "r²SCAN+rVV10": -1.62, "optB88-vdW": -1.47, "RPBE": -1.36}}]}, {"dose": "chd", "sum": "5/2 chd(g) + CC(CF3)O* → 5/2 C6H6(g) + CF3CHO(g) + CH4(g)", "steps": [{"step": "chd(g) → chd*", "times": "5/2", "rev-vdW-DF2": [-2.4, 0.0, 5.0, 4.9, 4.9], "r²SCAN+rVV10": [-2.81, 0.0, 5.0, 4.9, 4.9], "optB88-vdW": [-2.3, 0.0, 5.0, 4.9, 4.9], "RPBE": [-0.7, 0.0, 5.0, 4.9, 4.9]}, {"step": "chd* → cyclo[CH2CHCHCHCHCH]* + H*", "times": "5/2", "rev-vdW-DF2": [-0.62, 0.29, 10.2, 10.7, 11.1], "r²SCAN+rVV10": [-0.73, 0.28, 10.3, 10.8, 11.1], "optB88-vdW": [-0.52, 0.32, 9.9, 10.4, 10.8], "RPBE": [-0.45, 0.31, 10.0, 10.5, 10.9], "bonds_at_the_saddle": "C–H 1.14 Å", "log10_prefactor": 13.3}, {"step": "cyclo[CH2CHCHCHCHCH]* → C6H6* + H*", "times": "5/2", "rev-vdW-DF2": [-0.6, 0.34, 10.4, 10.8, 11.2], "r²SCAN+rVV10": [0.33, 10.4, 10.9, 11.2], "optB88-vdW": [-0.53, 0.43, 9.5, 10.1, 10.5], "RPBE": [-0.47, 0.44, 9.3, 10.0, 10.4], "bonds_at_the_saddle": "C–H 1.51 Å", "log10_prefactor": 13.8}, {"step": "CC(CF3)O* → CF3CO* + C*", "rev-vdW-DF2": [-0.1, 0.69, 6.0, 7.2, 8.1], "r²SCAN+rVV10": [-0.23, 0.67, 6.2, 7.4, 8.2], "optB88-vdW": [-0.08, 0.71, 5.8, 7.0, 7.9], "RPBE": [0.02, 0.7, 5.9, 7.1, 8.0], "bonds_at_the_saddle": "C–C 2.03 Å", "log10_prefactor": 13.3}, {"step": "C6H6* → C6H6(g)", "times": "5/2", "rev-vdW-DF2": [2.39, 2.39, -7.8, -3.4, -0.4], "r²SCAN+rVV10": [2.81, 2.81, -12.3, -7.1, -3.5], "optB88-vdW": [2.21, 2.21, -5.9, -1.8, 1.0], "RPBE": [0.61, 0.61, 11.1, 12.2, 13.0], "log10_prefactor": 17.6}, {"step": "CF3CO* + H* → CF3CHO*", "values": "as above"}, {"step": "CF3CHO* → CF3CHO(g)", "values": "as above"}, {"step": "C* + H* → CH*", "rev-vdW-DF2": [-0.28, 0.74, 5.5, 6.9, 7.8], "r²SCAN+rVV10": [-0.17, 0.82, 4.7, 6.2, 7.3], "optB88-vdW": [-0.35, 0.74, 5.5, 6.9, 7.9], "RPBE": [-0.37, 0.73, 5.6, 7.0, 8.0], "bonds_at_the_saddle": "C–H 1.61 Å", "log10_prefactor": 13.4}, {"step": "CH* + H* → CH2*", "rev-vdW-DF2": [0.59, 0.64, 6.3, 7.5, 8.4], "r²SCAN+rVV10": [0.65, 0.69, 5.7, 7.1, 8.0], "optB88-vdW": [0.56, 0.64, 6.3, 7.6, 8.4], "RPBE": [0.55, 0.62, 6.6, 7.8, 8.6], "bonds_at_the_saddle": "C–H 1.44 Å", "log10_prefactor": 13.2}, {"step": "CH2* + H* → CH3*", "rev-vdW-DF2": [0.18, 0.59, 6.7, 7.9, 8.7], "r²SCAN+rVV10": [0.23, 0.64, 6.1, 7.4, 8.3], "optB88-vdW": [0.12, 0.58, 6.8, 7.9, 8.8], "RPBE": [0.14, 0.58, 6.8, 7.9, 8.8], "bonds_at_the_saddle": "C–H 1.58 Å", "log10_prefactor": 13.1}, {"step": "CH3* + H* → CH4*", "rev-vdW-DF2": [0.05, 0.67, 6.7, 8.0, 9.0], "r²SCAN+rVV10": [0.22, 0.79, 5.3, 6.9, 8.1], "optB88-vdW": [-0.15, 0.57, 7.7, 8.9, 9.8], "RPBE": [-0.47, 0.44, 9.0, 10.0, 10.7], "bonds_at_the_saddle": "C–H 1.55 Å", "log10_prefactor": 13.9}, {"step": "CH4* → CH4(g)", "rev-vdW-DF2": [0.14, 0.14, 11.2, 11.3, 11.3], "r²SCAN+rVV10": [0.21, 0.21, 10.6, 10.8, 10.9], "optB88-vdW": [0.19, 0.19, 10.8, 10.9, 11.0], "RPBE": [-0.11, 0.0, 13.0, 13.1, 13.1], "log10_prefactor": 12.6}]}]}, "competing_reactions": {"fastest_steps_of_each_reactant_and_ligand": {"Rh(hfac)(CO)2*": [{"step": "Rh(hfac)(CO)2* → Rh(hfac)(CO)* + CO*", "rev-vdW-DF2": [0.09, 0.4, 9.3, 10.0, 10.6], "r²SCAN+rVV10": [0.2, 0.44, 8.9, 9.7, 10.3], "optB88-vdW": [0.09, 0.38, 9.5, 10.2, 10.7], "RPBE": [-0.15, 0.27, 10.7, 11.2, 11.6], "bonds_at_the_saddle": "Rh–C 2.93 Å", "log10_prefactor": 13.5}, {"step": "Rh(hfac)(CO)2* → Rh(CO)2* + hfac*", "values": "as above"}, {"step": "Rh(hfac)(CO)2* → Rh(CF3C(O)CC(CF3)O)(CO)2* + H*", "rev-vdW-DF2": [0.29, 1.36, 0.4, 2.7, 4.3], "r²SCAN+rVV10": [0.29, 1.48, -0.8, 1.7, 3.5], "optB88-vdW": [0.41, 1.49, -0.9, 1.6, 3.4], "RPBE": [0.26, 1.28, 1.3, 3.4, 5.0], "bonds_at_the_saddle": "C–H 1.58 Å", "log10_prefactor": 14.7}, {"step": "Rh(hfac)(CO)2* → Rh(hfac)(CO)2(g)", "rev-vdW-DF2": [3.38, 3.38, -16.6, -10.3, -5.9], "r²SCAN+rVV10": [4.25, 4.25, -25.9, -17.9, -12.4], "optB88-vdW": [3.41, 3.41, -16.9, -10.5, -6.1], "RPBE": [0.41, 0.41, 13.0, 13.1, 13.1], "log10_prefactor": 19.5}], "chd*": [{"step": "chd* → cyclo[CH2CHCHCHCHCH]* + H*", "values": "as above"}, {"step": "chd* → chd(g)", "rev-vdW-DF2": [2.4, 2.4, -7.2, -2.7, 0.4], "r²SCAN+rVV10": [2.81, 2.81, -11.5, -6.3, -2.7], "optB88-vdW": [2.3, 2.3, -6.1, -1.9, 1.1], "RPBE": [0.7, 0.7, 11.0, 12.2, 13.1], "log10_prefactor": 18.4}], "CO*": [{"step": "CO* → CO(g)", "values": "as above"}, {"step": "CO* → C* + O*", "rev-vdW-DF2": [0.96, 2.8, -16.9, -11.8, -8.2], "r²SCAN+rVV10": [0.79, 2.83, -17.2, -12.1, -8.4], "optB88-vdW": [1.0, 2.84, -17.4, -12.2, -8.5], "RPBE": [1.24, 3.04, -19.5, -13.9, -10.0], "bonds_at_the_saddle": "C–O 1.86 Å", "log10_prefactor": 12.8}], "hfac*": [{"step": "hfac* → CHC(CF3)O* + CF3CO*", "values": "as above"}, {"step": "hfac* → CF3C(O)CC(CF3)O* + H*", "rev-vdW-DF2": [0.19, 0.84, 6.0, 7.4, 8.3], "r²SCAN+rVV10": [0.27, 0.91, 5.3, 6.8, 7.8], "optB88-vdW": [0.23, 0.94, 5.0, 6.5, 7.6], "RPBE": [-0.14, 0.83, 6.2, 7.5, 8.4], "bonds_at_the_saddle": "C–H 1.66 Å", "log10_prefactor": 14.8}]}, "the_precursor_alone": {"about": "One dose and purge of the precursor on the clean face at 400 °C, in rev-vdW-DF2's simulation.", "gases_given_off_less_taken_up_per_nm2": {"CO(g)": 10, "Rh(hfac)(CO)2(g)": -3.1, "CF3CHO(g)": 2.0, "HF(g)": 0.38, "H2(g)": 0.37}, "left_on_each_nm2": {"CF*": 5.8, "F*": 2.0, "CF3*": 1.5}, "one_of_its_routes": "Rh(hfac)(CO)2(g) → Rh(s) + CF3CHO(g) + 1/2 CF3* + 3 CO(g) + 3/2 CF*", "steps": [{"step": "Rh(hfac)(CO)2(g) → Rh(hfac)(CO)2*", "values": "as above"}, {"step": "Rh(hfac)(CO)2* → Rh(hfac)(CO)* + CO*", "values": "as above"}, {"step": "Rh(hfac)(CO)* → Rh(CO)* + hfac*", "rev-vdW-DF2": [0.21, 5.8, 7.0, 7.9], "r²SCAN+rVV10": [0.14, 0.6, 6.5, 7.6, 8.3], "optB88-vdW": [0.28, 0.72, 5.1, 6.4, 7.4], "RPBE": [0.25, 0.81, 4.2, 5.7, 6.7], "bonds_at_the_saddle": "Rh–O 2.77 Å", "log10_prefactor": 12.8}, {"step": "hfac* → CF3C(O)CC(CF3)O* + H*", "values": "as above"}, {"step": "CF3C(O)CC(CF3)O* → CC(CF3)O* + CF3CO*", "rev-vdW-DF2": [-0.26, 0.64, 6.4, 7.5, 8.3], "r²SCAN+rVV10": [-0.39, 0.61, 6.8, 7.8, 8.5], "optB88-vdW": [-0.15, 0.74, 5.4, 6.7, 7.6], "RPBE": [-0.13, 0.85, 4.2, 5.6, 6.7], "bonds_at_the_saddle": "C–C 1.95 Å", "log10_prefactor": 13.1}, {"step": "CC(CF3)O* → CF3CO* + C*", "values": "as above"}, {"step": "CF3CO* + H* → CF3CHO*", "values": "as above"}, {"step": "CF3CHO* → CF3CHO(g)", "values": "as above"}, {"step": "CF3CO* → CF3* + CO*", "rev-vdW-DF2": [-0.88, 1.38, -0.8, 1.7, 3.5], "r²SCAN+rVV10": [-0.92, 1.41, -1.0, 1.5, 3.3], "optB88-vdW": [-0.89, 1.4, -0.9, 1.6, 3.4], "RPBE": [-0.99, 1.37, -0.7, 1.8, 3.6], "bonds_at_the_saddle": "C–C 2.02 Å", "log10_prefactor": 13.9}, {"step": "CF3* → CF2* + F*", "times": "1/2", "rev-vdW-DF2": [-0.09, 0.35, 9.2, 9.8, 10.3], "r²SCAN+rVV10": [-0.21, 0.34, 9.3, 9.9, 10.3], "optB88-vdW": [-0.09, 0.34, 9.3, 9.9, 10.4], "RPBE": [0.11, 0.45, 8.1, 8.9, 9.5], "bonds_at_the_saddle": "C–F 1.94 Å", "log10_prefactor": 12.9}, {"step": "Rh(CO)* → Rh* + CO*", "values": "as above"}, {"step": "CF2* → CF* + F*", "times": "1/2", "rev-vdW-DF2": [-0.68, 0.38, 9.0, 9.7, 10.2], "r²SCAN+rVV10": [-0.83, 0.38, 9.0, 9.7, 10.2], "optB88-vdW": [-0.67, 0.36, 9.2, 9.8, 10.3], "RPBE": [-0.57, 0.43, 8.5, 9.2, 9.8], "bonds_at_the_saddle": "F–C 1.85 Å", "log10_prefactor": 13.0}, {"step": "CO* → CO(g)", "times": "3", "values": "as above"}, {"step": "C* + F* → CF*", "rev-vdW-DF2": [-0.44, 1.05, 1.6, 3.5, 4.9], "r²SCAN+rVV10": [-0.21, 1.28, -0.8, 1.5, 3.2], "optB88-vdW": [-0.41, 1.06, 1.5, 3.4, 4.8], "RPBE": [-0.61, 0.95, 2.6, 4.4, 5.6], "bonds_at_the_saddle": "C–F 1.92 Å", "log10_prefactor": 12.8}, {"step": "Rh* → Rh(s)", "values": "as above"}]}, "by_thermodynamics": {"about": "Each reactant's most favourable overall reaction by itself or with the film, whatever its rate, among the calculated solids and this network's gases, by rev-vdW-DF2's free energy at 300 °C.", "Rh(hfac)(CO)2": {"reaction": "Rh(hfac)(CO)2(g) → RhF3(s) + 4 C(s) + CHF3(g) + 2 CO2(g)", "electronic energy, and free energy at 200, 300 and 400 °C with each gas at 1 bar, in eV": {"rev-vdW-DF2": [-2.44, -3.49, -3.69, -3.89], "r²SCAN+rVV10": [-2.92, -3.97, -4.17, -4.37], "optB88-vdW": [-2.77, -3.82, -4.02, -4.22], "RPBE": [-1.55, -2.6, -2.8, -3.0]}, "agreement": "The functionals agree on the sign at 300 °C, where they differ by up to 1.37 eV, or 37% of its mean size."}, "chd": {"reaction": "chd(g) → 4 C(s) + 2 CH4(g)", "electronic energy, and free energy at 200, 300 and 400 °C with each gas at 1 bar, in eV": {"rev-vdW-DF2": [-2.61, -3.19, -3.29, -3.38], "r²SCAN+rVV10": [-2.76, -3.33, -3.44, -3.53], "optB88-vdW": [-2.65, -3.22, -3.32, -3.42], "RPBE": [-2.14, -2.71, -2.81, -2.91]}, "agreement": "The functionals agree on the sign at 300 °C, where they differ by up to 0.63 eV, or 20% of its mean size."}}, "decomposition_in_the_gas": {"method": "Single points in Gaussian bases in our DFT code, on PBE0-D3(BJ) structures, for the single steps that a search with the learned potential OrbMol-v2 found likeliest. Saddles have transition-state theory's rates, and bonds that break without one a ceiling, from rejoining at every collision. The rates are for 10 Pa of the vapour in 100 Pa of N2, and are forward ones alone, so less is lost where the products rejoin. Surfaces, chains and routes of several steps aren't counted, and can be far faster. Against 5 measured rates of silanes' and aluminium alkyls' eliminations at high pressure, the rates were off by a mean factor of 18.1 in ωB97M-V, 19.8 in PBE0-D3(BJ) and 86.0 in r²SCAN-D4. As free-energy barriers, in ωB97M-V, 8 differences between them of over 0.2 eV (0.68 on average) were 29% off, and 100% had the right sign. So ωB97M-V missed our pass mark (tenfold, with differences under 50% off and 85% right in sign). No transition metal's rate was checked, nor the slowing at low pressure. These rates aren't in the simulation.", "Rh(hfac)(CO)2": {"fastest_at_400_°C": "Rh(hfac)(CO)2 → Rh(hfac)(CO) + CO", "log10 of a ceiling on the calculated channels' forward rate per second at 200, 300 and 400 °C": {"ωB97M-V": [-3.6, 0.2, 2.9], "PBE0-D3(BJ)": [-6.6, -2.2, 0.8], "r²SCAN-D4": [-8.3, -3.6, -0.4], "ωB97M(2)": [-6.4, -2.1, 1.0], "CCSD(T)": [-5.9, -1.6, 1.3]}}, "chd": {"fastest_at_400_°C": "chd → cyclo[CH2CHCHCHCHCH] + H", "doubts": ["A molecule with a ring or a multiple bond often falls apart fastest by a shift of hydrogen, a retro-ene step or its ring's opening, which the total lacks."], "log10 of a ceiling on the calculated channels' forward rate per second at 200, 300 and 400 °C": {"ωB97M-V": [-17.9, -11.9, -7.6], "PBE0-D3(BJ)": [-15.8, -10.2, -6.2], "r²SCAN-D4": [-14.8, -9.3, -5.4], "ωB97M(2)": [-18.4, -12.3, -7.9], "CCSD(T)": [-18.5, -12.3, -8.0]}}}}, "simulated_growth": {"about": "Simulated every 25 °C. Growth is the metal's atoms a nm² in the last cycle, and counts from 0.15. It's unlimited, as in chemical vapour deposition, if it's over 30 or if a dose of the precursor by itself still deposits over a quarter as much after 200 to 1,900 s of it, on the shared steps, which lack any traps or routes that this cycle's add. That deposit may then still be changing, by tenfold or more. What one reactant deposits otherwise is named at about that share, and etching is a net loss of the metal. Such rates assume an endless supply of gas. Self-limited growth needn't be saturated, since the cycle may clear the residues that stop a reactant by itself. A window is where growth is self-limited, the metal's share of the deposit is within 9 at.% of the film's, the precursor doesn't go on depositing with its residues, and no foreign solid is named. One is named only if it's favoured at the end of every dose (in unlimited growth, of the precursor's), among the elements and the incomplete set of compounds, nearly all binary, that were calculated. The face also has to hold over one atom a nm² of each of its foreign elements, even if only in whole ligands, so a solid may be favoured within a window too. Of several, the one that gains most for each of its atoms is named, though another may be more stable. All four functionals put every checked deposition from a halide, a carbonyl or RuO4 too far uphill, by about half of its enthalpy's mean size, so a lack of growth, or etching, may be false even where they agree.", "doubt": "The precursor's carbon has no sink in the model's main runs, so any that stays shuts the face, and limits the growth by assumption. A lack of deposition by the precursor alone, or a window's upper end, is therefore no sign that it's stable. In the other limit, if its carbon can also become graphite with no barrier, which may be too easy, the precursor alone still stops up to 650 °C in rev-vdW-DF2. Other residues, or fragments that don't reach bare C, can still shut the face, so that is no sign of stability either.", "rev-vdW-DF2": {"outcomes": {"50 to 100 °C": "no growth of Rh, with solid C favoured", "125 to 150 °C": "self-limited growth, with solid C favoured", "175 to 650 °C": "no growth of Rh, with solid C favoured"}, "°C": [100, 150, 200, 250, 300, 350, 400], "Rh in a cycle": [0.044, 0.2, 0.049, 0.0086, 0, 0, 0], "Rh from the precursor alone, with no sink for its carbon": [0, 0, 0, 0, 0, 0, 0], "Rh from the precursor alone, if its residues can form solids, and its carbon graphite, with no barrier": [0, 0, 0, 0, 0, 0, 0], "still_changing_in_the_last_cycle": "175 to 225 °C", "earlier_cycles_that_did_grow_where_the_last_doesn't,_if_ten_or_more": {"100 °C": 10}, "C left in broken ligands by its first dose": [6.3, 7.3, 10, 12, 7.9, 7.4, 7.3], "at_100_°C_where_the_cycles_give_no_growth": {"left_on_each_nm2": {"CO*": 11, "H*": 0.13, "CC(CF3)O*": 0.089}, "most_limiting_step": "CO* → CO(g), in the dose and purge of chd. Its barrier on the bare face is 2.10 eV. Made ten times faster both ways, it raises the growth a few cycles later from 0.044 to 0.21, the most of 21 tried that pile up no residue. Over the last 20 of 200 more cycles the mean growth is 0.24 with that haste, and 0.044 without."}}, "r²SCAN+rVV10": {"outcomes": {"50 to 125 °C": "no growth of Rh, with solid C favoured", "150 °C": "self-limited growth, with solid C favoured", "175 °C": "self-limited growth", "200 to 225 °C": "no growth of Rh", "250 to 650 °C": "no growth of Rh, with solid C favoured"}, "°C": [100, 150, 200, 250, 300, 350, 400], "Rh in a cycle": [0.0062, 0.24, 0.047, 0.05, 0, 0, 0], "Rh from the precursor alone, with no sink for its carbon": [0.015, 0.0063, 0, 0, 0, 0, 0], "Rh from the precursor alone, if its residues can form solids, and its carbon graphite, with no barrier": [0.026, 0.0074, 0, 0, 0, 0, 0], "still_changing_in_the_last_cycle": "200 and 250 °C", "earlier_cycles_that_did_grow_where_the_last_doesn't,_if_ten_or_more": {"100 °C": 11, "125 °C": 10}, "C left in broken ligands by its first dose": [6.9, 7.1, 8.1, 12, 12, 7.8, 7.6], "at_125_°C_where_the_cycles_give_no_growth": {"left_on_each_nm2": {"CO*": 12, "H*": 4.0}, "most_limiting_step": "CO* → CO(g), in the dose and purge of chd. Its barrier on the bare face is 2.30 eV. Made ten times faster both ways, it raises the growth a few cycles later from 0.046 to 0.26, the most of 23 tried that pile up no residue. Over the last 20 of 200 more cycles the mean growth is 0.27 with that haste, and 0.046 without."}}, "optB88-vdW": {"outcomes": {"50 to 100 °C": "no growth of Rh, with solid C favoured", "125 °C": "self-limited growth, with solid C favoured", "150 to 650 °C": "no growth of Rh, with solid C favoured"}, "°C": [100, 150, 200, 250, 300, 350, 400], "Rh in a cycle": [0.088, 0.09, 0.027, 0.011, 0, 0, 0], "Rh from the precursor alone, with no sink for its carbon": [0, 0, 0, 0, 0, 0, 0], "Rh from the precursor alone, if its residues can form solids, and its carbon graphite, with no barrier": [0.0059, 0, 0, 0, 0, 0, 0], "still_changing_in_the_last_cycle": "175 to 225 °C", "earlier_cycles_that_did_grow_where_the_last_doesn't,_if_ten_or_more": {"100 °C": 10}, "where_the_layer_swings_from_cycle_to_cycle_so_that_the_last_ones'_mean_is_given": "500 to 525 °C", "C left in broken ligands by its first dose": [6.5, 8.0, 11, 11, 7.4, 7.2, 7.1], "at_100_°C_where_the_cycles_give_no_growth": {"left_on_each_nm2": {"CO*": 9.5, "CC(CF3)O*": 0.49}, "most_limiting_step": "CO* → CO(g), in the dose and purge of chd. Its barrier on the bare face is 2.00 eV. Made ten times faster both ways, it raises the growth a few cycles later from 0.088 to 0.29, the most of 19 tried that pile up no residue. Over the last 20 of 200 more cycles the mean growth is 0.32 with that haste, and 0.088 without."}}, "RPBE": {"outcomes": {"50 °C": "no growth of Rh", "75 to 650 °C": "no growth of Rh, with solid C favoured"}, "°C": [100, 150, 200, 250, 300, 350, 400], "Rh in a cycle": [0, 0.0063, 0, 0, 0, 0, 0], "Rh from the precursor alone, with no sink for its carbon": [0, 0, 0, 0, 0, 0, 0], "Rh from the precursor alone, if its residues can form solids, and its carbon graphite, with no barrier": [0, 0, 0, 0, 0, 0, 0], "C left in broken ligands by its first dose": [0.51, 0.56, 0.65, 1.6, 1.7, 1.5, 1.4], "at_400_°C_where_the_cycles_give_no_growth": {"left_on_each_nm2": {"C*": 2.9}, "most_limiting_step": "None was found within a few cycles, but making C2H2* → C2H2(g) ten times faster both ways helps later. Over the last 20 of 200 more cycles the mean growth is 0.0038 with that haste, and 0.002 without. No other step was followed so long."}}, "rev-vdW-DF2, if every adsorbate crowds every other": {"50 to 100 °C": "no growth of Rh, with solid C favoured", "125 to 150 °C": "self-limited growth, with solid C favoured", "175 to 650 °C": "no growth of Rh, with solid C favoured"}}, "one_simulated_cycle": {"about": "Cycle 100 of rev-vdW-DF2's simulation at 150 °C, on each nm². Only the largest amounts are given.", "doses": [{"dose": "Rh(hfac)(CO)2", "gases_given_off_less_taken_up": {"Rh(hfac)(CO)2(g)": -0.2, "CF3CHO(g)": 0.2, "CO(g)": 0.17, "C6H6(g)": 0.028, "H2(g)": 0.025}, "left_after_its_purge": {"CCHCHCCHC*": 2.2, "CO*": 0.95, "CCHCHC*": 0.64, "CC(CF3)O*": 0.2}}, {"dose": "chd", "gases_given_off_less_taken_up": {"chd(g)": -14000000, "C6H6(g)": 14000000, "H2(g)": 14000000, "cyclo[CH2CH2CH2CH2CHCH](g)": 16, "CO(g)": 0.23, "CH4(g)": 0.21, "CF3CHO(g)": 0.2}, "left_after_its_purge": {"CCHCHCCHC*": 2.2, "CO*": 0.72, "CCHCHC*": 0.65}}]}, "simulated_window_up_to_400_°C": {"rev-vdW-DF2": "none", "r²SCAN+rVV10": "175 °C", "optB88-vdW": "none", "RPBE": "none", "agreement": "The functionals disagree on whether there is one.", "rev-vdW-DF2, if every adsorbate crowds every other": "none", "what the precursor's own deposition leaves of each window if its carbon can also become graphite with no barrier": {"r²SCAN+rVV10": "175 °C"}, "self-limited growth, without the window's other conditions": {"rev-vdW-DF2": "125 to 150 °C", "r²SCAN+rVV10": "150 to 175 °C", "optB88-vdW": "125 °C", "RPBE": "none"}}}